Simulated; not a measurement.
{"formula": "NiSiAsO", "space_group": "P4/nmm", "property": "band gap", "method": {"name": "HSE06, without phonons or spin–orbit coupling", "program": "dft", "known_error": "In our tests HSE06 closed several narrow gaps, of up to 0.3 eV, and an optical one of 0.75 eV. A zero can also be false where the real crystal has a lower symmetry."}, "notes": ["The calculation keeps the crystal's symmetry, so it could miss a gap that needs orbitals or charges to order, or atoms to pair."], "values": {"band_gap_eV": 0.0}, "structure": {"origin_choice": 2, "cell": {"a": 3.392, "c": 9.514}, "sites": [["Ni", "2a", 0.75, 0.25, 0], ["Si", "2c", 0.25, 0.25, 0.3964], ["As", "2c", 0.25, 0.25, 0.8298], ["O", "2b", 0.75, 0.25, 0.5]], "relaxed_in": "r²SCAN", "starting_structure": "a calculated one from the Open Quantum Materials Database"}, "ground_state": {"method": "r²SCAN", "program": "dft", "energy_above_hull_meV_per_atom": 782, "band_gap_eV": 0.0, "magnetic_order": "none"}, "run_times": {"this_property": ["HSE06 single point with band energies (8 atoms, 128 k-points, bands at 4 k-points): 15 s on 16 vCPUs (AMD EPYC).", "HSE06 single point (8 atoms, 128 k-points): 14 s on 16 vCPUs (AMD EPYC).", "Together these used 7.7 vCPU-minutes."]}}